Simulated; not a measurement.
{"material": "amorphous SiO₂/largely crystalline HfO₂ with an oxide layer of 75% Tc and 25% B", "family": "dipole layers between amorphous silica and largely crystalline hafnia", "design": {"dopant": "B", "codopant": "Tc", "share": 75}, "added_cations_1e14_per_cm2": {"B": 1.81, "Tc": 5.44}, "method": "Learned potentials made this structure. NEP89 quenched the two films, and PET-MAD relaxed them, and then, with every mass set to 25 u, melted the middle of the stack at 5000 K, held it at 3200 K for 4.5 ps, cooled it to 1400 K in 9 ps and then to 100 K, and relaxed it. r²SCAN at 500 eV (PAW, Γ point, dipole correction) then relaxed it for up to 12 steps, towards 0.12 eV/Å. Atoms tagged 0 stayed where the potentials put them, and those tagged 2 moved as one body. The undoped stacks' and crystalline oxides' values were calculated beforehand in the DFT code, with the same PAW files. A threshold shift is the vacuum step of a blank, which is the same stack with a layer of HfO₂, less this stack's. In trials with Tc alone, no chain of bonds joined the silica to the hafnia in 8 of 11 cells. The shift of such a cell is that of two separate faces with the oxide between them, and not of a bonded gate stack.", "check_against_measurements": "This method missed its check: for six elements, differences between mean shifts were 0.32 V off, where 0.25 was allowed and predicting no change gives 0.44. That supports a large change's direction, and not its size. The other quantities are unchecked. No measured shift was compared for B. No measured shift was compared for Tc.", "limits": "There is no silicon channel, gate metal or fixed charge, and the layer was put at the interface by hand. The potentials have no explicit long-range electrostatics. PET-MAD's energies favour large dipoles more than r²SCAN's do, so it probably exaggerates differences between layers. The slab's free faces can set its gap. The melt's height is fixed by an assumed volume for each oxide, which the added thickness mostly repeats.", "note": "This is one small glass. Its step scatters from glass to glass by 0.6 to 1.2 V, depending on the layer, so only the mean of many is a prediction. A state's shares are as the DFT code divides it among the atoms, and another division would give other shares.", "zero_of_the_shifts": "The blank only adds HfO₂ to HfO₂, which should shift nothing, yet its vacuum step lies 0.26 ± 0.05 V from that of the stack with no layer, for an unknown cause. So the zero of these shifts is unsure by about that much, and those from the blank were mostly more negative than the measured ones.", "r2SCAN": {"vacuum_step_hafnia_less_silica_eV": -1.612, "slab_gap_eV": 2.359, "highest_filled_state_shares": {"Si": 0.02, "O": 0.94, "Hf": 0.05, "Tc": 0.0, "B": 0.0}, "lowest_empty_state_shares": {"Si": 0.0, "O": 0.48, "Hf": 0.03, "Tc": 0.49, "B": 0.0}, "threshold_shift_V": 0.239, "largest_force_left_eV_per_angstrom": 0.07, "dopants": {"B": {"effective_coordination_number": 2.47, "oxygen_bond_angstrom": 1.304, "share_of_its_oxygens_on_Si": 0.8, "share_of_its_oxygens_on_Hf": 0.0}, "Tc": {"effective_coordination_number": 3.85, "oxygen_bond_angstrom": 1.71, "share_of_its_oxygens_on_Si": 0.04, "share_of_its_oxygens_on_Hf": 0.38}}, "Si_O_Si_bridges": 44, "oxygens_on_one_Si": 8, "O_O_bonds": 0}, "structure_from_the_learned_potentials": {"cell_angstrom": [10.5, 10.5, 31.0], "elements": "Si Si Si O Si O Si O O O O Si Si Si Si O O Si O Si Si O O Si O Si O O Si O O Si O Si O Si Si O Si Si Si O O O O O O O O Si O O O O Si O O O O O O O O O O O O O O O O O O Hf Hf O O O O O O O O O Hf O O O O O O O O Hf O O O Hf O Hf O O Hf O Hf Hf Hf O O O Hf O O Hf Hf O O Hf O O Hf Hf O O O Hf Hf O O Hf Hf O Hf O O O O Hf Hf O O Hf O O O O O O Tc O Tc O O O O O O O O B Tc O O O Tc O O O O O O O B Tc O Tc", "tags": "10111100011101110101110110100110100001000111000001010100100100000101011121111211211122212221211122121122112222222211222211212111121121211212122111111111111111111111111111111111", "positions_angstrom": [[9.945, 5.081, 17.52], [4.583, 10.281, 5.945], [5.603, 5.978, 10.87], [2.149, 1.9, 11.99], [10.078, 8.984, 11.782], [8.425, 3.99, 9.886], [7.96, 3.932, 8.331], [3.571, 0.845, 5.187], [2.392, 4.998, 7.449], [0.501, 4.105, 11.028], [5.848, 6.804, 9.503], [8.393, 6.564, 11.678], [2.43, 1.911, 5.704], [3.351, 0.985, 11.355], [4.461, 3.154, 10.196], [3.093, 0.69, 9.749], [4.439, 0.126, 7.548], [1.498, 2.852, 10.818], [9.932, 1.533, 7.203], [9.376, 3.966, 11.211], [9.606, 1.236, 10.87], [4.257, 6.508, 11.589], [4.771, 2.489, 8.726], [2.458, 8.822, 12.468], [5.416, 4.39, 10.559], [3.667, 1.329, 8.35], [3.177, 6.359, 9.51], [2.744, 3.464, 5.276], [8.448, 7.494, 6.502], [9.042, 7.878, 12.374], [3.398, 10.108, 12.188], [3.612, 7.319, 6.232], [1.965, 10.008, 19.58], [7.721, 10.218, 5.764], [0.664, 5.128, 5.583], [2.115, 6.365, 8.281], [6.062, 6.389, 7.971], [9.092, 2.476, 11.782], [2.249, 4.91, 5.824], [8.604, 1.15, 8.057], [9.87, 1.815, 5.6], [2.838, 3.49, 10.121], [10.376, 8.649, 10.208], [8.748, 6.68, 10.082], [9.361, 3.34, 5.262], [0.924, 1.578, 5.135], [7.606, 2.42, 7.872], [9.434, 7.773, 7.78], [8.337, 8.736, 5.461], [9.936, 7.404, 9.251], [4.711, 6.505, 7.11], [4.655, 1.972, 11.332], [7.852, 10.403, 7.376], [9.53, 10.486, 11.865], [9.651, 4.77, 6.006], [9.295, 4.494, 7.578], [0.68, 6.418, 8.993], [6.132, 10.405, 5.418], [3.072, 6.178, 5.176], [9.02, 5.172, 12.208], [4.128, 8.732, 5.646], [7.008, 7.414, 7.196], [8.808, 6.131, 5.672], [6.715, 4.896, 7.96], [2.352, 7.602, 7.242], [0.898, 9.074, 12.724], [8.712, 0.802, 5.02], [3.032, 8.112, 13.831], [2.51, 1.845, 7.331], [8.706, 0.814, 9.609], [6.803, 6.392, 11.849], [0.494, 1.731, 10.144], [8.6, 1.65, 25.906], [3.148, 7.043, 21.894], [8.415, 10.358, 21.838], [1.31, 1.82, 15.968], [1.57, 7.614, 18.847], [8.57, 3.401, 23.952], [8.743, 4.981, 18.662], [7.291, 8.759, 21.857], [0.915, 8.636, 25.98], [4.003, 3.152, 16.82], [3.928, 6.576, 19.974], [4.194, 5.169, 22.18], [4.724, 5.138, 24.436], [8.603, 8.642, 25.916], [8.567, 10.389, 23.96], [2.029, 8.825, 21.809], [5.844, 3.392, 24.14], [3.354, 1.643, 25.918], [8.573, 6.9, 23.951], [1.347, 6.507, 21.19], [0.6, 6.894, 24.151], [3.172, 3.214, 21.847], [8.752, 1.13, 17.432], [9.556, 5.164, 22.2], [3.355, 8.633, 25.906], [7.314, 6.891, 25.533], [9.741, 1.667, 22.367], [9.98, 5.146, 24.438], [1.466, 3.739, 21.007], [4.584, 0.133, 20.224], [7.308, 3.396, 25.532], [3.321, 6.872, 23.958], [8.136, 6.98, 21.81], [3.458, 10.318, 21.756], [9.98, 8.641, 24.449], [3.314, 10.395, 23.962], [3.315, 3.382, 23.953], [3.353, 5.129, 25.912], [9.98, 1.644, 24.445], [0.913, 1.644, 25.975], [0.91, 5.144, 25.97], [7.311, 10.393, 25.54], [8.113, 6.896, 18.376], [6.032, 1.976, 18.337], [0.592, 3.394, 24.154], [2.065, 10.39, 25.55], [6.164, 8.639, 25.964], [0.593, 10.391, 24.166], [8.225, 3.443, 21.882], [5.77, 1.687, 20.514], [6.159, 5.142, 25.962], [6.457, 10.165, 17.085], [8.6, 5.15, 25.903], [0.101, 5.104, 20.333], [5.676, 5.096, 20.537], [9.492, 7.086, 20.136], [4.55, 1.644, 22.327], [2.063, 6.886, 25.543], [0.492, 8.527, 20.584], [9.826, 3.902, 16.395], [4.723, 1.643, 24.442], [8.621, 8.951, 18.227], [6.161, 1.649, 25.965], [4.379, 3.304, 20.297], [7.215, 1.543, 21.991], [4.731, 8.637, 24.44], [0.409, 1.8, 20.689], [5.839, 10.393, 24.156], [9.801, 8.572, 22.291], [2.064, 3.39, 25.541], [5.846, 6.888, 24.142], [6.591, 3.509, 16.052], [6.701, 7.126, 16.971], [4.208, 8.255, 17.803], [0.757, 4.94, 18.436], [6.988, 5.245, 22.143], [1.756, 0.353, 18.039], [6.128, 8.344, 14.432], [6.284, 6.869, 15.229], [9.427, 1.688, 14.614], [7.512, 5.971, 14.513], [3.263, 5.668, 17.45], [10.009, 10.392, 20.446], [9.575, 6.546, 16.974], [1.062, 1.86, 18.682], [5.684, 4.832, 18.356], [0.68, 9.932, 17.143], [3.26, 6.897, 10.745], [5.566, 3.378, 17.374], [0.753, 3.59, 13.941], [2.093, 1.395, 21.714], [6.865, 3.491, 20.392], [7.745, 10.465, 18.1], [6.897, 6.668, 20.037], [4.816, 6.027, 15.118], [7.354, 0.319, 19.823], [3.249, 0.462, 17.294], [2.423, 7.865, 11.172], [4.453, 8.565, 22.329], [2.234, 7.646, 16.173], [2.644, 7.841, 15.036], [3.166, 7.064, 18.349], [9.563, 3.253, 20.374], [0.086, 2.729, 15.218]]}, "structure_after_r2SCAN": {"cell_angstrom": [10.5, 10.5, 31.0], "elements": "Si Si Si O Si O Si O O O O Si Si Si Si O O Si O Si Si O O Si O Si O O Si O O Si O Si O Si Si O Si Si Si O O O O O O O O Si O O O O Si O O O O O O O O O O O O O O O O O O Hf Hf O O O O O O O O O Hf O O O O O O O O Hf O O O Hf O Hf O O Hf O Hf Hf Hf O O O Hf O O Hf Hf O O Hf O O Hf Hf O O O Hf Hf O O Hf Hf O Hf O O O O Hf Hf O O Hf O O O O O O Tc O Tc O O O O O O O O B Tc O O O Tc O O O O O O O B Tc O Tc", "tags": "10111100011101110101110110100110100001000111000001010100100100000101011121111211211122212221211122121122112222222211222211212111121121211212122111111111111111111111111111111111", "positions_angstrom": [[10.279, 5.288, 17.712], [4.583, 10.281, 5.945], [5.619, 5.966, 10.874], [2.143, 1.91, 11.984], [10.092, 8.984, 11.783], [8.421, 3.99, 9.886], [7.96, 3.932, 8.331], [3.571, 0.845, 5.187], [2.392, 4.998, 7.449], [0.501, 4.113, 11.021], [5.85, 6.796, 9.506], [8.402, 6.566, 11.68], [2.43, 1.911, 5.704], [3.345, 0.993, 11.352], [4.471, 3.15, 10.2], [3.09, 0.693, 9.746], [4.439, 0.126, 7.548], [1.503, 2.867, 10.81], [9.932, 1.533, 7.203], [9.376, 3.967, 11.206], [9.618, 1.244, 10.866], [4.269, 6.484, 11.588], [4.771, 2.489, 8.726], [2.467, 8.822, 12.491], [5.438, 4.378, 10.56], [3.667, 1.329, 8.35], [3.169, 6.369, 9.512], [2.744, 3.464, 5.276], [8.448, 7.494, 6.502], [9.037, 7.892, 12.362], [3.385, 10.117, 12.186], [3.612, 7.319, 6.232], [2.054, 10.203, 19.763], [7.721, 10.218, 5.764], [0.664, 5.128, 5.583], [2.115, 6.365, 8.281], [6.062, 6.389, 7.971], [9.105, 2.479, 11.786], [2.249, 4.91, 5.824], [8.604, 1.15, 8.057], [9.87, 1.815, 5.6], [2.852, 3.505, 10.133], [10.396, 8.638, 10.211], [8.753, 6.676, 10.082], [9.361, 3.34, 5.262], [0.924, 1.578, 5.135], [7.606, 2.42, 7.872], [9.434, 7.773, 7.78], [8.337, 8.736, 5.461], [9.939, 7.4, 9.251], [4.711, 6.505, 7.11], [4.654, 1.966, 11.332], [7.852, 10.403, 7.376], [9.57, 10.492, 11.86], [9.651, 4.77, 6.006], [9.295, 4.494, 7.578], [0.676, 6.407, 8.984], [6.132, 10.405, 5.418], [3.072, 6.178, 5.176], [9.026, 5.173, 12.206], [4.128, 8.732, 5.646], [7.008, 7.414, 7.196], [8.808, 6.131, 5.672], [6.715, 4.896, 7.96], [2.352, 7.602, 7.242], [0.903, 9.049, 12.744], [8.712, 0.802, 5.02], [3.081, 8.164, 13.862], [2.51, 1.845, 7.331], [8.716, 0.817, 9.609], [6.812, 6.391, 11.859], [0.5, 1.746, 10.134], [8.739, 1.77, 26.131], [3.315, 7.168, 22.116], [8.565, 10.473, 22.061], [1.619, 2.079, 16.066], [1.834, 7.801, 19.032], [8.708, 3.52, 24.177], [9.05, 5.102, 18.823], [7.465, 8.865, 22.066], [1.054, 8.756, 26.204], [4.328, 3.419, 16.824], [4.124, 6.704, 20.195], [4.357, 5.294, 22.412], [4.863, 5.258, 24.661], [8.742, 8.762, 26.14], [8.706, 10.509, 24.185], [2.212, 8.962, 21.984], [5.983, 3.511, 24.364], [3.493, 1.762, 26.143], [8.711, 7.02, 24.175], [1.521, 6.653, 21.392], [0.738, 7.014, 24.375], [3.338, 3.344, 22.067], [8.952, 1.263, 17.682], [9.727, 5.294, 22.41], [3.494, 8.753, 26.131], [7.452, 7.011, 25.757], [9.905, 1.79, 22.584], [10.119, 5.266, 24.662], [1.633, 3.853, 21.231], [4.737, 0.27, 20.436], [7.447, 3.516, 25.757], [3.459, 6.992, 24.183], [8.326, 7.087, 22.018], [3.633, 10.449, 21.986], [10.119, 8.761, 24.674], [3.453, 10.515, 24.186], [3.454, 3.502, 24.177], [3.492, 5.249, 26.137], [10.119, 1.764, 24.669], [1.052, 1.764, 26.199], [1.049, 5.264, 26.195], [7.45, 10.513, 25.765], [8.347, 6.997, 18.571], [6.151, 2.144, 18.532], [0.731, 3.514, 24.378], [2.203, 10.509, 25.774], [6.303, 8.759, 26.189], [0.732, 10.511, 24.391], [8.4, 3.555, 22.098], [5.924, 1.822, 20.71], [6.298, 5.262, 26.186], [6.672, 10.302, 17.306], [8.739, 5.27, 26.128], [0.293, 5.217, 20.53], [5.866, 5.216, 20.764], [9.69, 7.211, 20.339], [4.717, 1.775, 22.547], [2.202, 7.005, 25.768], [0.659, 8.66, 20.792], [10.214, 4.178, 16.514], [4.862, 1.763, 24.667], [8.847, 9.074, 18.459], [6.3, 1.768, 26.19], [4.554, 3.44, 20.527], [7.374, 1.658, 22.191], [4.87, 8.757, 24.664], [0.576, 1.906, 20.903], [5.978, 10.512, 24.38], [9.977, 8.691, 22.508], [2.203, 3.51, 25.766], [5.984, 7.008, 24.366], [6.989, 3.706, 16.331], [6.964, 7.237, 17.131], [4.465, 8.522, 18.14], [1.062, 5.133, 18.668], [7.153, 5.361, 22.374], [1.93, 0.578, 18.226], [6.483, 8.725, 14.722], [6.599, 7.17, 15.356], [9.668, 1.918, 14.836], [7.834, 6.335, 14.576], [3.573, 5.963, 17.553], [10.138, 10.516, 20.667], [9.874, 6.765, 17.226], [1.143, 2.045, 18.858], [5.882, 4.979, 18.582], [0.955, 10.179, 17.207], [3.27, 6.888, 10.755], [5.832, 3.564, 17.536], [0.987, 3.766, 13.985], [2.262, 1.518, 21.924], [7.052, 3.616, 20.599], [7.96, 10.576, 18.32], [7.127, 6.75, 20.241], [5.123, 6.374, 15.126], [7.502, 0.429, 20.019], [3.468, 0.787, 17.612], [2.444, 7.854, 11.209], [4.611, 8.688, 22.556], [2.609, 7.999, 16.33], [2.862, 8.052, 15.134], [3.437, 7.276, 18.564], [9.737, 3.372, 20.597], [0.377, 2.963, 15.326]]}, "run_times": ["melt and quench of 2 cells with the learned potential PET-MAD, 64 runs (176 atoms): 3,810 to 7,221 s each on 4 vCPUs (AMD EPYC).", "r²SCAN relaxation, 127 runs (176 atoms): 197 to 989 s each on 16 vCPUs (AMD EPYC, Intel Xeon).", "HSE06 single point, 3 runs (176 atoms): 1,290 to 1,454 s each on 16 vCPUs (AMD EPYC, Intel Xeon)."]}